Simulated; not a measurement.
{"formula": "SrMg2Pt", "space_group": "Cmcm", "property": "electron–phonon coupling and superconductivity", "method": {"name": "Harmonic phonons and their coupling to the electrons by linear response in r²SCAN, without spin–orbit coupling, and then the isotropic Eliashberg equations, with an assumed μ* of 0.13, the conventional value (arXiv:cond-mat/9604124), which we take at the phonons' root mean square energy", "program": "dft", "known_error": "In our tests on 39 superconductors it gave 0.3 to 5.5 times the measured transition temperature, and typically 1.3 times, on 20 its λ was typically 1.5 times the value inferred from experiment, and a few metals that hardly superconduct, or don't, got transitions of up to 12 K."}, "notes": ["The mesh of phonons stands for a supercell 11 Å wide. The electrons' smearing of 0.4 eV, with which the phonons were calculated, can hide a weak charge-density wave. For the sums over the Fermi surface, the phonons and their coupling were interpolated onto a much denser mesh.", "Spin–orbit coupling is left out, which may matter with Pt.", "A transition temperature of zero means that none was found down to 0.1 K.", "Our own script gets the gap at 0 K, which is Δ and not 2Δ, from the isotropic transition by Mitrović's fit, the coherence length from that gap, and the penetration depth from λ and the plasma energy, as means over directions for a crystal without defects."], "caution": "Some of these results are doubtful; see the notes after them.", "structure": {"cell": {"a": 4.338, "b": 11.295, "c": 8.131}, "sites": [["Sr", "4c", 0, 0.0515, 0.25], ["Mg", "8f", 0, 0.3297, 0.0617], ["Pt", "4c", 0, 0.7691, 0.25]], "relaxed_in": "r²SCAN", "starting_structure": "a calculated one from the Materials Cloud three-dimensional crystals database, as copied in the data set Massive Atomic Diversity"}, "values": {"electron_phonon_coupling_lambda": 0.38, "lambda_by_the_element_that_moves": {"Sr": 0.11, "Mg": 0.13, "Pt": 0.15}, "three_lowest_branches_share_of_lambda_percent": 31, "most_strongly_coupled_share_of_the_zone_that_gives_half_of_lambda_percent": 29, "superconducting_temperature_K": 0.12, "superconducting_temperature_at_other_mu_star_K": {"0.10": 0.32, "0.16": 0}, "superconducting_temperature_anisotropic_K": 0.21, "superconducting_temperature_by_mcmillans_formula_K": 0.15, "superconducting_temperature_by_allen_and_dynes_formula_K": 0.16, "superconducting_gap_meV": 0.018, "london_penetration_depth_nm": 54, "coherence_length_nm": 4300, "sommerfeld_coefficient_with_phonon_enhancement_mJ_per_K2_per_mol_of_formula_units": 8.2, "states_of_both_spins_at_fermi_level_per_eV_per_atom": 0.63, "plasma_energy_eV": 4.3, "root_mean_square_fermi_speed_1e6_m_per_s": 0.52, "coupling_weighted_logarithmic_mean_phonon_energy_meV": 11, "coupling_weighted_root_mean_square_phonon_energy_meV": 16, "lambda_times_mean_square_phonon_energy_meV2": 100, "phonon_energy_below_which_half_of_lambda_lies_meV": 10, "highest_phonon_energy_meV": 35}, "ground_state": {"method": "r²SCAN", "program": "dft", "energy_above_hull_meV_per_atom": 0, "magnetic_order": "none"}, "notes_on_the_results": {"notes": ["The density of states is averaged over much less than 0.1 eV, and a mean over that range differs from it.", "The anisotropic transition temperature is from equations that let the gap vary over the Fermi surface, and follow the density of states away from the Fermi level. At a quarter of that temperature, the middle 90% of the states at the Fermi level have gaps of 0.017 to 0.039 meV, a spread of 78% of their mean. With a transition under 1 K, that spread is unsure, and isn't among the values.", "With an eighth of the points on the mesh for the Fermi surface, λ comes out within 1%, and the transition within 0.1 K. The density of states on the mesh for the Fermi surface is 4% above the converged one, so λ is probably about as much too high. The figure that is given for the states at the Fermi level is the converged one, and not the mesh's. The phonons' own mesh wasn't refined. At q = (0, 0, 0.5), q = (0, 1, 0), q = (0.5, 0.5, 0) and q = (0.5, 0.5, 0.5) in the reciprocal axes of the cell that is given, where a distortion would double the primitive cell, the phonons are merely interpolated, so an instability there could be missed."]}, "run_times": {"this_property": ["r²SCAN single point, 2 runs (8 atoms): 10 s (48 k-points) and 28 s (480 k-points) on 4 vCPUs (Intel Xeon).", "r²SCAN relaxation, 2 runs (8 atoms, 4 steps): 9 s (240 k-points) and 17 s (480 k-points) on 16 vCPUs (Intel Xeon).", "r²SCAN DFPT electron–phonon coupling with its ground state, Boltzmann resistivity and Eliashberg equations (8 atoms, 162 k-points, 6-point q-mesh, 3,072-point fine k- and q-mesh): 32 min on 60 vCPUs (Intel Xeon).", "Together these used 32 vCPU-hours."]}}